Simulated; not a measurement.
{"formula": "BaCuSeF", "space_group": "P4/nmm", "property": "a U for most anions' p and metals' d shells, and the gap", "method": {"name": "ACBN0, starting from the crystal as relaxed in r²SCAN", "program": "Octopus 16.4; Quantum ESPRESSO 7.5", "run_in": "PBEsol+U by ACBN0", "as_run": ["Octopus calculated a U, less its J, for each shell below, from its own orbitals and occupations by ACBN0, self-consistently in PBEsol, without spin or spin–orbit coupling and with no atom moved."], "by_quantity": ["band gap: PBEsol with ACBN0's U's"], "in_general": "ACBN0 gives most anions' p shells and most metals' filled or filling d shells a U, from their Hartree–Fock energy, self-consistently in PBEsol without spin–orbit coupling. Its orbitals aren't orthogonalised, which can change gaps by 1 eV. A magnet starts from its ground state's order, and its orbitals' states aren't searched. On 67 crystals, four magnetic, our tests missed measured gaps by 0.5 eV on average, and by up to 2.4. Octopus calculates the U's and the bands, and Quantum ESPRESSO checks the gap with the same U's. Our own scripts read the gaps from them."}, "notes": ["Octopus calculated a U, less its J, for each shell below, from its own orbitals and occupations by ACBN0, self-consistently in PBEsol, without spin or spin–orbit coupling and with no atom moved.", "The band edges were sought on the k-mesh, and at the ground state's own edges and nearest valleys."], "values": {"band_gap_by_ACBN0_in_eV": 2.27, "mean_U_of_the_most_electronegative_anion's_p_shell_by_ACBN0_in_eV": 5.9}, "structure": {"origin_choice": 2, "cell": {"a": 4.221, "c": 9.17}, "sites": [["Ba", "2c", 0.25, 0.25, 0.3288], ["Cu", "2a", 0.75, 0.25, 0], ["Se", "2c", 0.25, 0.25, 0.8483], ["F", "2b", 0.75, 0.25, 0.5]], "relaxed_in": "r²SCAN", "starting_structure": "a calculated one from the Materials Project"}, "notes_on_the_results": {"notes": ["Hubbard U: Cu 3d 9.45, F 2p 5.86 and Se 4p 1.48 eV. No other shell gets one. A state counts towards a U by its share on that shell, so the U is smaller, often by half, where the shell's band mixes with another.", "Band gap: those U's give 2.27 eV (Quantum ESPRESSO, which checks it, gives 2.29 eV). It is direct. In plain PBEsol, on the same structure, the gap is 1.34 eV."]}, "run_times": {"this_calculation": ["Octopus, PBEsol ACBN0 self-consistent DFT+U ground state with a second run without U (8 atoms, 32 k-points, 26×26×54 real-space grid): 7.4 min on 16 vCPUs (AMD EPYC)."]}}